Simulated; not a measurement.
{"formula": "Zr2AlN", "space_group": "P6_3/mmc", "property": "optical response and colour of a metal", "method": {"name": "r²SCAN", "program": "dft", "known_error": "In our tests on 21 metals, its reflectance near 633 nm missed the measured one by 4 percentage points in the median, but by 19 to 28 in copper, TiN and AuAl₂, and in an earlier test by 38 in VN."}, "notes": ["The spectrum is that of independent particles, without local fields or spin–orbit coupling. The free electrons' damping isn't calculated, but taken as 0.1 eV. The transitions between bands are smeared by 0.1 eV, and their lifetimes, which would smooth peaks and dips, are left out.", "A reflectance is a flat surface's at normal incidence, and the colour is that of its mirror reflection in daylight. They and ε are means over polarisations. The film is free-standing and has that mean ε, and the sunlight is AM1.5G. The sphere is far smaller than the wavelength, and a value for a range is a mean over photon energy. The dip is the lowest clear local minimum from 390 to 750 nm, and its place is only rough.", "The lowest plasmon is taken as the first energy at which ε₁ rises through zero with an ε₂ under 2, or under 5 if that zero is sharp. The strongest peak of energy loss can lie far higher. Over 8 eV ε₁ often grazes zero, so the plasmon can be many eV wide, and another zero could have counted. Its energy hasn't been tested against measurement."], "structure": {"cell": {"a": 3.244, "c": 14.398}, "sites": [["Zr", "4f", "1/3", "2/3", 0.5888], ["Al", "2c", "1/3", "2/3", 0.25], ["N", "2a", 0, 0, 0]], "relaxed_in": "r²SCAN", "starting_structure": "a calculated one from the Materials Project"}, "values": {"unscreened_plasma_energy_of_free_electrons_eV": 4.08, "least_unscreened_plasma_energy_over_polarisations_eV": 3.68, "polarisation_of_plasmon_and_onset": "across c", "lowest_plasmon_eV": 15.02, "interband_onset_eV": null, "reflectance_percent": {"450 nm": 55, "550 nm": 52, "633 nm": 47, "650 nm": 47}, "permittivity_at_633_nm": {"ε1": 6.2, "ε2": 17}, "dip_in_reflectance": {"wavelength_nm": 620, "reflectance_percent": 47}, "interband_ε2": {"0.5 eV": 25, "0.75 eV": 18, "1 eV": 24, "1.25 eV": 27, "1.5 eV": 20, "2 eV": 17, "3 eV": 14, "5 eV": 7.5}, "colour_CIELAB": {"L*": 77, "a*": -4, "b*": -4, "C*": 5}, "sunlight_absorbed_by_an_opaque_piece_percent": 46, "daylight_through_a_10_nm_film_percent": 21, "width_of_hyperbolic_range_eV": 0.0, "absorption_of_a_small_sphere_in_water_um2_per_um3": {"400 to 700 nm": 13, "700 to 1350 nm": 5.7}, "mean_interband_ε2_from_800_to_2500_nm": 23}, "ground_state": {"method": "r²SCAN", "program": "dft", "energy_above_hull_meV_per_atom": 57, "magnetic_order": "none"}, "notes_on_the_results": {"notes": ["The free electrons' plasma energy is 4.08 eV (4.3 across c and 3.7 along c). The plasmon is given for light polarised across c, where the crystal conducts best. That polarisation's ε₁ first rises through zero at 0.83 eV, but with an ε₂ of 20 that is too damped to count as a plasmon. The lowest zero that is sharp, or has little loss, is the plasmon at 15.02 eV.", "Up to 8 eV, the mean ε₂ of the transitions between bands has local peaks of 30 at 1.2 eV, 23 at 2.4 eV and 9.7 at 5.7 eV. For light polarised across c, the ε₂ of the transitions between bands is already over 1 at 0.3 eV, the lowest energy that is looked at, so no onset is given. A clear window, in which it stays under 1 just above the plasmon, is looked for only where the plasmon lies under 5 eV.", "At 633 nm, depending on the polarisation, it reflects 46% across c and 48% along c, a contrast of 2 points.", "Between 0.5 and 5 eV, a small sphere of it in water absorbs with its most prominent peak at 4.48 eV, where its cross-section for each volume is 56 μm² per μm³ and ε is −0.05 + 6.3i. The sphere's plasmon needs ε₁ near −3.5 and a small ε₂.", "From 5.92 eV to 6.31 eV, ε₁ is negative for one polarisation and positive for another, and that is the widest of several such stretches. But to count as hyperbolic it has to be larger in size than ε₂ in both, and no such range is 0.05 eV wide. Within that stretch it comes nearest at 6.25 eV, where ε is −0.67 + 8.9i across c and 0.64 + 8.5i along c."]}, "run_times": {"this_property": ["r²SCAN single point with independent-particle optics (8 atoms, 507 k-points, 60 empty bands): 18 min on 4 vCPUs (AMD EPYC)."]}}